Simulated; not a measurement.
{"title": "Diffusion of Ge through ScAl, by Sc vacancies", "series": ["Ge in intermetallic compounds, on a host atom's site", "Guests in ScAl, on the Sc site"], "method": "Plane-wave PAW DFT in our DFT code, in a neutral periodic cell of the ideal crystal, of fixed size, at 0 K, with no zero-point energy or spin–orbit coupling. The learned potential PET-OMat-S 1.0 proposed starting structures, and gives none of the values. r²SCAN relaxed them with quicker settings: a 2×2×2 k-mesh, a smearing of 0.2 eV, coarser grids, larger cores for a host's late metals, and plane waves that fade out around 390 eV. r²SCAN's energies are single points at those structures, on a 5×5×5 mesh (interpolated from a coarser one) with that cutoff at 390 eV and a search for lower electronic and magnetic states, and are extrapolated from a smearing of 0.1 eV to none. PBEsol, RPBE and optB86b-vdW gave single points on the coarse mesh, with spin only where r²SCAN has moments and with those structures stretched to each one's own lattice, and take r²SCAN's correction for the mesh.", "search": "The potential found 11 forms and tried 55 paths between them. r²SCAN then made 13 relaxations, screened the saddles that could matter by single points, and made 13 climbing-image elastic bands, from bent starts. No saddle's vibrations were calculated. The search allows one vacancy, within 6.1 Å of the guest, and at most one host atom on a wrong site, so it leaves out clusters of vacancies. This is diffusion through the perfect lattice, while in a real film grain boundaries are often much faster.", "definitions": "The migration barrier is the highest saddle of the lowest path found on which the guest can travel without end, over the defect's lowest form. The pair has to travel as a whole, so the vacancy must also get round the guest, or leave it and come back. A binding energy is positive where the two attract. The activation energies are the highest saddle over the lone guest on its site, with and without the cost of making the vacancy, and hold at low temperature while few guests are paired. But where a vacancy costs less than the binding energy, most guests on these sites are paired in equilibrium, so the one with equilibrium vacancies counts from the pair, and equals the migration barrier. Clusters aren't allowed for. A guest that prefers another sort of site has to pay that difference too. A removed host atom goes to a reservoir at either of two limits. Each is where the host meets that pure element (hexagonal close-packed Sc; face-centred cubic Al) or, if that comes first, where the other element's vacancies cost nothing. Each method has its own limits, which are named as in r²SCAN. These are outer bounds, which ignore antisites, the host's other compounds and any that the guest would form. A relaxation volume is by how much the defect would swell a free crystal, and directions are on the conventional cell's three axes.", "known_errors": "Against measurements, the main method's activation energies with equilibrium vacancies, taken at a pure element's chemical potential or midway between the two and not at these records' narrower limits, were 51% off on average (2.25 eV, and at worst 101% too high, for Mo in MoSi₂) for 10 cases in TiC, ZrC, NbC, NiAl, MoSi₂, TiSi₂, CoSi₂ and TiN, and 9 were too high. That misses our mark for the values. The other functionals erred alike. The cell's size and the search's limits explain a part. The rest, which wasn't tested, is probably that real samples are off stoichiometry, and diffuse by clusters of defects or along boundaries. So diffusion in a real film may be many decades faster. The barrier wasn't checked apart from the other terms. In tests, a final mesh 1.6 times as dense moved 9 barriers by 0.01 eV on average (0.4% of their size, and 0.03 eV at most), and 21 vacancies' formation energies by 0.03 eV on average (1.4% of their size, and 0.13 eV at most). Cells of twice the size moved 14 barriers by 0.09 eV on average (3.0% of their size, and 0.39 eV at most), and 12 vacancies' formation energies by 0.07 eV on average (2.3% of their size, and 0.29 eV at most). VASP in our DFT code's place moved 7 barriers by 0.01 eV on average (0.3% of their size, and 0.02 eV at most), and 4 vacancies' formation energies by 0.01 eV on average (0.3% of their size, and 0.02 eV at most). The search can miss a lower path or form. Of 53 routes that a test searched again, twice as hard and with other potentials, 4 ended with a saddle or a resting form over 0.1 eV lower, and 2 with one that much higher, by up to 23% of the barrier. Binding energies are less sure in proportion. The denser mesh moved 7 of them by 0.03 eV on average (9% of their size, and 0.06 eV at most), and the larger cells moved 10 by 0.04 eV (10%, and 0.14 eV at most).", "doubts": ["Some of these results are doubtful; see the notes after them."], "host": {"name": "ScAl", "structure": "CsCl type", "space_group": "Pm-3m (221)", "r²SCAN lattice constants, Å": [3.371, 3.371, 3.371], "r²SCAN bulk modulus, GPa": 81, "supercell": "108 sites, at least 14.3 Å from their images", "formation energy, eV per atom": {"r²SCAN": -0.49, "PBEsol": -0.47, "RPBE": -0.43, "optB86b-vdW": -0.48}, "r²SCAN mean Bader charges, e": {"Sc": 1.28, "Al": -1.28}, "r²SCAN chemical potentials, in eV from the pure elements'": {"Sc-rich": {"Sc": 0.0, "Al": -0.98}, "Al-rich": {"Sc": -0.98, "Al": 0.0}}}, "values": {"migration barrier, eV": {"PBEsol": 1.34, "RPBE": 1.18, "optB86b-vdW": 1.29}, "vacancy's formation energy, eV": {"against pure Sc": {"r²SCAN": 1.25, "PBEsol": 1.28, "RPBE": 1.04, "optB86b-vdW": 1.15}, "Sc-rich": {"r²SCAN": 1.25, "PBEsol": 1.28, "RPBE": 1.04, "optB86b-vdW": 1.15}, "Al-rich": {"r²SCAN": 0.26, "PBEsol": 0.35, "RPBE": 0.17, "optB86b-vdW": 0.2}}, "activation energy with equilibrium vacancies, eV": {"Sc-rich": {"PBEsol": 2.02, "RPBE": 1.77, "optB86b-vdW": 1.88}, "Al-rich": {"PBEsol": 1.34, "RPBE": 1.18, "optB86b-vdW": 1.29}}, "r²SCAN binding energy of a pair 5.84 Å apart, partly with the quicker settings, eV": -0.08, "the path's highest hop that moves the guest": {"in which": "an atom of Al moves 2.58 Å and the guest moves 2.11 Å", "its top over the lowest pair, eV": {"r²SCAN": 1.05, "PBEsol": 1.07, "RPBE": 0.89, "optB86b-vdW": 0.99}}, "directions": "That barrier is for travel in all three dimensions."}, "rates": {"about": "Each is log₁₀ of a rate in s⁻¹, as ν exp(−E/kT) with that functional's energy. ν is 4.2 THz, the frequency in a sine-shaped well of the limiting hop's r²SCAN height, length and mass. That leaves out the entropy and the number of equivalent hops, which can add two or more decades, and an error of 0.1 eV is 0.75 decades at 400 °C.", "one pair's passages over the highest saddle": {"100 °C": {"r²SCAN": -5.3, "PBEsol": -5.5, "RPBE": -3.3, "optB86b-vdW": -4.8}, "400 °C": {"r²SCAN": 2.7, "PBEsol": 2.6, "RPBE": 3.8, "optB86b-vdW": 3.0}, "800 °C": {"r²SCAN": 6.4, "PBEsol": 6.3, "RPBE": 7.1, "optB86b-vdW": 6.6}}}, "the lowest form, in r²SCAN": {"form": "The guest is on a site of Al, 0.46 Å from its centre. Empty or shared site: Sc (2.5 Å from the guest). An atom of Al (2.9 Å from the guest) stands on a site of Sc.", "guest's nearest atoms' distances, Å": {"Sc": [2.82, 2.82, 2.87, 2.87, 2.99, 3.22], "Al": [2.89, 2.89, 2.91, 3.0]}, "guest's Bader charge, e": -1.68, "guest's Bader volume, Å³": 28.1, "guest's moment, μB": 0.0, "relaxation volume, Å³": -18.2, "atoms around the guest (x y z from it, Å)": "Sc 2.02 -1.39 -1.39; Sc -1.39 2.02 -1.40; Sc -1.37 1.71 1.85; Sc 1.71 -1.37 1.85; Al -2.89 -0.02 0.02; Al -0.02 -2.89 0.03; Al -1.45 -1.45 2.06; Sc 1.87 1.87 -1.39; Al 0.07 0.07 -2.99; Sc 1.85 1.85 1.87"}, "the highest saddle, in r²SCAN": {"on a hop in which": "an atom of Al moves 2.56 Å and an atom of Al moves 2.56 Å", "guest's nearest atoms' distances, Å": {"Sc": [2.8, 2.8, 2.82, 2.82, 3.02, 3.11], "Al": [2.85, 2.88, 2.96, 2.96, 3.34]}, "guest's Bader charge, e": -1.72, "guest's Bader volume, Å³": 26.8, "guest's moment, μB": 0.0, "relaxation volume, Å³": -13.2, "atoms around the guest (x y z from it, Å)": "Sc 1.86 -1.39 -1.57; Sc -1.39 1.86 -1.57; Sc -1.36 1.71 1.78; Sc 1.71 -1.36 1.78; Al -1.61 -1.62 -1.70; Al -1.51 -1.52 1.93; Al -2.96 0.08 0.04; Al 0.08 -2.96 0.04; Sc 1.86 1.86 -1.48; Sc 1.84 1.83 1.72; Al 0.24 0.24 -3.32"}, "path": {"about": "Energies here are r²SCAN's with the quicker settings, over form A, which is the lowest with the final ones. These hops can be repeated without end, and each round advances the guest by 1.95 Å along [1 -1 1] on average.", "forms": {"A": {"energy, eV": 0.0, "form": "The guest is on a site of Al, 0.46 Å from its centre. Empty or shared site: Sc (2.5 Å from the guest). An atom of Al (2.9 Å from the guest) stands on a site of Sc."}, "B": {"energy, eV": 0.28, "form": "The guest is on a site of Al, 0.5 Å from its centre. Empty or shared site: Sc (2.5 Å from the guest). An atom of Al (3.4 Å from the guest) stands on a site of Sc."}, "C": {"energy, eV": 0.82, "form": "The guest is on a site of Sc, 0.56 Å from its centre. Empty site: Sc (4.2 Å from the guest)."}}, "hops": [{"from": "A", "to": "B", "in which": "an atom of Sc moves 3.46 Å", "top, eV": 1.21}, {"from": "B", "to": "C", "in which": "an atom of Al moves 2.58 Å and the guest moves 2.11 Å", "top, eV": 1.05}, {"from": "C", "to": "B", "in which": "an atom of Al moves 2.58 Å and the guest moves 2.11 Å", "top, eV": 1.05}, {"from": "B", "to": "A", "in which": "an atom of Sc moves 3.46 Å", "top, eV": 1.21}, {"from": "A", "to": "A", "in which": "an atom of Al moves 2.56 Å and an atom of Al moves 2.56 Å", "top, eV": 1.32}]}, "notes_on_the_results": {"doubts": ["A host atom's hop limits the path, and atoms can take wrong sites well under its top. Cycles with two host atoms on wrong sites weren't tried, so the barrier is an upper bound.", "The host's atoms are arranged otherwise in the lowest pair than round the lone vacancy. The other methods take r²SCAN's choice for each, which may itself make their binding energies differ."]}, "run_times": ["r²SCAN relaxation of the perfect supercell, in our DFT code (108 atoms): 83 s on 16 vCPUs (AMD EPYC).", "r²SCAN single points at the full cutoff, on the fine mesh with a search for lower electronic states, and on the coarse mesh, in our DFT code, 9 runs (107 to 108 atoms): 26 to 37 s each on one H100.", "single points in PBEsol, RPBE, optB86b-vdW, in our DFT code, 4 runs (107 to 108 atoms): 11 to 60 s each on one H100.", "relaxations of a reference crystal or molecule in each functional, in our DFT code, 8 runs (1 to 8 atoms): 5 to 22 s each on 8 vCPUs (AMD EPYC, Intel Xeon).", "a search for forms and paths with the learned potential PET-OMat-S 1.0, which only proposes structures (107 atoms): 390 s on 8 vCPUs (Intel Xeon).", "a stretch of the search for the lowest path, which is many r²SCAN relaxations and elastic bands, in our DFT code (107 atoms): 278 s on one H100.", "a search for single sites' forms with the learned potential PET-OMat-S 1.0, which only proposes structures, 2 runs (107 to 108 atoms): 115 to 116 s each on 4 vCPUs (AMD EPYC, Intel Xeon).", "r²SCAN relaxations of one site, in our DFT code, 2 runs (107 to 108 atoms): 159 to 365 s each on 8 vCPUs (AMD EPYC, Intel Xeon 6975P-C)."]}